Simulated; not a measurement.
{"formula": "La4PdPtI2", "space_group": "P2/m", "property": "optical response and colour of a metal", "method": {"name": "r²SCAN+rVV10", "program": "dft", "known_error": "In our tests on 21 metals, its reflectance near 633 nm missed the measured one by 4 percentage points in the median, but by 19 to 28 in copper, TiN and AuAl₂, and in an earlier test by 38 in VN."}, "notes": ["The spectrum is that of independent particles, without local fields or spin–orbit coupling. The free electrons' damping isn't calculated, but taken as 0.1 eV. The transitions between bands are smeared by 0.1 eV, and their lifetimes, which would smooth peaks and dips, are left out.", "A reflectance is a flat surface's at normal incidence, and the colour is that of its mirror reflection in daylight. They and ε are means over polarisations. The film is free-standing and has that mean ε, and the sunlight is AM1.5G. The sphere is far smaller than the wavelength, and a value for a range is a mean over photon energy.", "r²SCAN+rVV10 misplaces the f levels of La, so the transitions from or to them are unreliable.", "The lowest plasmon is taken as the first energy at which ε₁ rises through zero with an ε₂ under 2, or under 5 if that zero is sharp. The strongest peak of energy loss can lie far higher. Over 8 eV ε₁ often grazes zero, so the plasmon can be many eV wide, and another zero could have counted. Its energy hasn't been tested against measurement."], "structure": {"cell": {"a": 7.433, "b": 4.304, "c": 8.528, "beta": 106.87}, "sites": [["La", "2m", 0.2721, 0, 0.8094], ["La", "2n", 0.2337, 0.5, 0.1918], ["Pd", "1a", 0, 0, 0], ["Pt", "1e", 0.5, 0.5, 0], ["I", "1f", 0, 0.5, 0.5], ["I", "1g", 0.5, 0, 0.5]], "relaxed_in": "r²SCAN+rVV10", "starting_structure": "a calculated one from the Alexandria database"}, "values": {"unscreened_plasma_energy_of_free_electrons_eV": 2.52, "least_unscreened_plasma_energy_over_polarisations_eV": 0.9, "polarisation_of_plasmon_and_onset": "in the direction in which the crystal conducts best", "lowest_plasmon_eV": 9.66, "interband_onset_eV": null, "reflectance_percent": {"450 nm": 29, "550 nm": 31, "633 nm": 37, "650 nm": 39}, "permittivity_at_633_nm": {"ε1": 0.58, "ε2": 7.4}, "interband_ε2": {"0.5 eV": 26, "0.75 eV": 27, "1 eV": 15, "1.25 eV": 20, "1.5 eV": 15, "2 eV": 7.2, "3 eV": 6.4, "5 eV": 6.6}, "colour_CIELAB": {"L*": 64, "a*": 4, "b*": 4, "C*": 6}, "sunlight_absorbed_by_an_opaque_piece_percent": 56, "daylight_through_a_10_nm_film_percent": 51, "width_of_hyperbolic_range_eV": 0.0, "absorption_of_a_small_sphere_in_water_um2_per_um3": {"400 to 700 nm": 23, "700 to 1350 nm": 8.8}, "mean_interband_ε2_from_800_to_2500_nm": 21}, "ground_state": {"method": "r²SCAN+rVV10", "program": "dft", "energy_above_hull_meV_per_atom": 1, "magnetic_order": "none"}, "notes_on_the_results": {"notes": ["The free electrons' plasma energy is 2.52 eV (3.0 along b, 3.0 along a and 0.9 perpendicular to the ab plane). The plasmon is given for light polarised in the direction in which the crystal conducts best. That polarisation's ε₁ first rises through zero at 2.04 eV, but with an ε₂ of 6.8 that is too damped to count as a plasmon. The lowest zero that is sharp, or has little loss, is the plasmon at 9.66 eV.", "Up to 8 eV, the mean ε₂ of the transitions between bands has local peaks of 30 at 0.6 eV, 8.5 at 4.4 eV, 7.9 at 5.6 eV and 6.8 at 6.7 eV. For light polarised in the direction in which the crystal conducts best, the ε₂ of the transitions between bands is already over 1 at 0.3 eV, the lowest energy that is looked at, so no onset is given. A clear window, in which it stays under 1 just above the plasmon, is looked for only where the plasmon lies under 5 eV.", "At 633 nm, by axis, ε is −0.66 + 6.9i along b, −0.56 + 7.1i along a and 2.9 + 8.1i perpendicular to the ab plane. Depending on the polarisation, the reflectance runs from 33 to 38%, a contrast of 5 points.", "Between 0.5 and 5 eV, a small sphere of it in water absorbs with its most prominent peak at 3.14 eV, where its cross-section for each volume is 30 μm² per μm³ and ε is 1.8 + 5.2i for the polarisation that absorbs most. By 5 eV that cross-section has risen further, to 43. The sphere's plasmon needs ε₁ near −3.5 and a small ε₂.", "From 0.3 eV, the lowest energy that is looked at, to 1.66 eV, ε₁ is negative for one polarisation and positive for another, and that is the widest of several such stretches. But to count as hyperbolic it has to be larger in size than ε₂ in both, and no such range is 0.05 eV wide. Within that stretch it comes nearest at 0.30 eV, where ε is −46 + 51i along b and 11 + 4.3i perpendicular to the ab plane."]}, "run_times": {"this_property": ["r²SCAN+rVV10 single point with independent-particle optics (8 atoms, 240 k-points, 120-point k-mesh for the optics, 186 bands, k·p interpolation between the k-points): 83 s on 16 vCPUs (Intel Xeon)."]}}